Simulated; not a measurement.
{"material": "amorphous La₀.₇Mg₀.₃O₁.₃₅ on GaN", "family": "amorphous insulators on GaN and silicon carbide", "design": {"channel": "GaN", "host": "La", "guest": "Mg", "share": 0.3, "nitrogen": 0}, "what": "one periodic stack of partly crystallised La₀.₇Mg₀.₃O₁.₃₅ and GaN(0001), with two interfaces", "formula": "Ga120La30Mg13H18N120O67", "method": "Quenched from the melt with the learned potential PET-MAD, and partly relaxed in r²SCAN with the channel's inner planes held. The barriers use this stack's line-up, HSE06 edges for the channel, and dielectric-dependent PBE0 edges for the vibrating glass. The channel is two mirrored halves, whose backs are capped with hydrogen and face each other across a gap.", "check_against_measurements": {"summary": "Barriers for holes were compared with 18 photoemission values from three groups, mostly of simple oxides on GaN. A change of insulator within one group's values was 0.63 eV off, against 1.03 eV for predicting no change, but among the metal oxides alone it was hardly better than predicting no change. Barriers for electrons failed the same check (1.6 eV off, no better than no change), and oxynitrides, the interface's own dipole and the other properties are unchecked.", "properties": {"barrier for holes": {"bar": "missed, with an error in a change of 0.63 eV, where 0.5 was allowed and predicting no change gives 1.03", "least_change_taken_as_resolved": "0.65 eV"}}, "failed": {"barrier for electrons": "an error in a change of 1.63 eV, against a bar of 0.50 and 1.60 for predicting no change"}}, "known_limit": "Against 12 measured cases on GaN and SiC, ten of this method's conduction edges were within about 0.8 eV, as often high as low. MgO's was about 3 eV too low, and that of an oxide of Al and Ti 1.5 eV too high. So a change in the barrier for electrons between insulators was no better than predicting none.", "caveats": ["By our own rule, a cell is partly crystallised if its cations' strongest Bragg peak is over half a perfect crystal's. Glassy ones have 0.15 to 0.4 of it, and some lie between.", "The hybrid's gaps of these glasses can miss those of real films by about 2 eV either way. Silica's is 9.9 eV against a measured 8.9 (Afanas'ev and Stesmans, 2000), and MgO's barriers on GaN are 2.3 eV for holes and 0.1 for electrons, against a measured 1.2 and 2.8 (Supardan and colleagues, 2019)."], "against_photoemission": "This very pair wasn't compared. In the check's La₂O₃ on GaN, the barrier for holes is 0.97 eV below one group's measured value. This design may miss by another amount.", "quench_ps": 13.8, "partly_crystallised": true, "strongest_bragg_peak_of_the_cations": 0.538, "barriers_ev": {"electrons": 1.936, "holes": 0.099}, "r2scan_gap_at_one_k_point_ev": 1.697, "largest_force_left_ev_angstrom": 0.369, "structure_from_learned_potential": {"lattice_angstrom": [[9.567, 5.524, 0.0], [-9.567, 5.524, 0.0], [0.0, 0.0, 46.828]], "sites_fractional": [["Ga", 0.0023, 0.4988, 0.5999], ["Ga", 0.1644, 0.8273, 0.6013], ["Ga", 0.0022, 0.0009, 0.5991], ["Ga", 0.1656, 0.3376, 0.5978], ["Ga", 0.3532, 0.6674, 0.595], ["Ga", 0.3323, 0.1642, 0.6003], ["Ga", 0.4987, 0.4931, 0.5982], ["Ga", 0.6708, 0.8421, 0.6011], ["Ga", 0.4945, 0.0007, 0.601], ["Ga", 0.6683, 0.3335, 0.5895], ["Ga", 0.8279, 0.6706, 0.6024], ["Ga", 0.8332, 0.1681, 0.5978], ["N", 0.1747, 0.6644, 0.5868], ["N", 0.3276, 0.9963, 0.5866], ["N", 0.1696, 0.1693, 0.5857], ["N", 0.3362, 0.4941, 0.5832], ["N", 0.5087, 0.8447, 0.5848], ["N", 0.4976, 0.3264, 0.5838], ["N", 0.6641, 0.6695, 0.5869], ["N", 0.8365, 0.0023, 0.5853], ["N", 0.6627, 0.1636, 0.5844], ["N", 0.8354, 0.5057, 0.5869], ["N", 0.9981, 0.8288, 0.5869], ["N", 0.9976, 0.3346, 0.5844], ["Ga", 0.1679, 0.6671, 0.5442], ["Ga", 0.3325, 0.9994, 0.5445], ["Ga", 0.1671, 0.1668, 0.544], ["Ga", 0.3333, 0.4985, 0.5424], ["Ga", 0.5025, 0.836, 0.5434], ["Ga", 0.4969, 0.332, 0.5422], ["Ga", 0.6667, 0.6679, 0.5445], ["Ga", 0.8337, 0.9996, 0.5438], ["Ga", 0.6658, 0.1634, 0.5425], ["Ga", 0.8365, 0.5039, 0.5432], ["Ga", 0.0001, 0.8329, 0.5446], ["Ga", 0.9999, 0.3336, 0.5432], ["N", 0.0, 0.5, 0.53], ["N", 0.1667, 0.8333, 0.53], ["N", 0.0, 0.0, 0.53], ["N", 0.1667, 0.3333, 0.53], ["N", 0.3333, 0.6667, 0.53], ["N", 0.3333, 0.1667, 0.53], ["N", 0.5, 0.5, 0.53], ["N", 0.6667, 0.8333, 0.53], ["N", 0.5, 0.0, 0.53], ["N", 0.6667, 0.3333, 0.53], ["N", 0.8333, 0.6667, 0.53], ["N", 0.8333, 0.1667, 0.53], ["Ga", 0.0, 0.5, 0.4882], ["Ga", 0.1667, 0.8333, 0.4882], ["Ga", 0.0, 0.0, 0.4882], ["Ga", 0.1667, 0.3333, 0.4882], ["Ga", 0.3333, 0.6667, 0.4882], ["Ga", 0.3333, 0.1667, 0.4882], ["Ga", 0.5, 0.5, 0.4882], ["Ga", 0.6667, 0.8333, 0.4882], ["Ga", 0.5, 0.0, 0.4882], ["Ga", 0.6667, 0.3333, 0.4882], ["Ga", 0.8333, 0.6667, 0.4882], ["Ga", 0.8333, 0.1667, 0.4882], ["N", 0.1667, 0.6667, 0.4746], ["N", 0.3333, 1.0, 0.4746], ["N", 0.1667, 0.1667, 0.4746], ["N", 0.3333, 0.5, 0.4746], ["N", 0.5, 0.8333, 0.4746], ["N", 0.5, 0.3333, 0.4746], ["N", 0.6667, 0.6667, 0.4746], ["N", 0.8333, 1.0, 0.4746], ["N", 0.6667, 0.1667, 0.4746], ["N", 0.8333, 0.5, 0.4746], ["N", 0.0, 0.8333, 0.4746], ["N", 1.0, 0.3333, 0.4746], ["Ga", 0.1667, 0.6667, 0.4328], ["Ga", 0.3333, 1.0, 0.4328], ["Ga", 0.1667, 0.1667, 0.4328], ["Ga", 0.3333, 0.5, 0.4328], ["Ga", 0.5, 0.8333, 0.4328], ["Ga", 0.5, 0.3333, 0.4328], ["Ga", 0.6667, 0.6667, 0.4328], ["Ga", 0.8333, 1.0, 0.4328], ["Ga", 0.6667, 0.1667, 0.4328], ["Ga", 0.8333, 0.5, 0.4328], ["Ga", 0.0, 0.8333, 0.4328], ["Ga", 1.0, 0.3333, 0.4328], ["N", 0.0, 0.5, 0.4191], ["N", 0.1667, 0.8333, 0.4191], ["N", 0.0, 0.0, 0.4191], ["N", 0.1667, 0.3333, 0.4191], ["N", 0.3333, 0.6667, 0.4191], ["N", 0.3333, 0.1667, 0.4191], ["N", 0.5, 0.5, 0.4191], ["N", 0.6667, 0.8333, 0.4191], ["N", 0.5, 0.0, 0.4191], ["N", 0.6667, 0.3333, 0.4191], ["N", 0.8333, 0.6667, 0.4191], ["N", 0.8333, 0.1667, 0.4191], ["Ga", 0.0, 0.5, 0.3773], ["Ga", 0.1667, 0.8333, 0.3773], ["Ga", 0.0, 0.0, 0.3773], ["Ga", 0.1667, 0.3333, 0.3773], ["Ga", 0.3333, 0.6667, 0.3773], ["Ga", 0.3333, 0.1667, 0.3773], ["Ga", 0.5, 0.5, 0.3773], ["Ga", 0.6667, 0.8333, 0.3773], ["Ga", 0.5, 0.0, 0.3773], ["Ga", 0.6667, 0.3333, 0.3773], ["Ga", 0.8333, 0.6667, 0.3773], ["Ga", 0.8333, 0.1667, 0.3773], ["N", 0.1667, 0.6667, 0.3636], ["N", 0.3333, 1.0, 0.3636], ["N", 0.1667, 0.1667, 0.3636], ["N", 0.3333, 0.5, 0.3636], ["N", 0.5, 0.8333, 0.3636], ["N", 0.5, 0.3333, 0.3636], ["N", 0.6667, 0.6667, 0.3636], ["N", 0.8333, 1.0, 0.3636], ["N", 0.6667, 0.1667, 0.3636], ["N", 0.8333, 0.5, 0.3636], ["N", 0.0, 0.8333, 0.3636], ["N", 1.0, 0.3333, 0.3636], ["H", 0.3333, 1.0, 0.3419], ["H", 0.1667, 0.1667, 0.3419], ["H", 0.3333, 0.5, 0.3419], ["H", 0.5, 0.8333, 0.3419], ["H", 0.6667, 0.6667, 0.3419], ["H", 0.6667, 0.1667, 0.3419], ["H", 0.8333, 0.5, 0.3419], ["H", 0.0, 0.8333, 0.3419], ["H", 1.0, 0.3333, 0.3419], ["Ga", 0.9987, 0.5063, 0.0002], ["Ga", 0.1673, 0.8322, 0.0108], ["Ga", 0.007, 0.9993, 0.9972], ["Ga", 0.1696, 0.3302, 0.0007], ["Ga", 0.3319, 0.6632, 0.9991], ["Ga", 0.3351, 0.1709, 0.999], ["Ga", 0.5018, 0.5004, 0.0075], ["Ga", 0.6702, 0.8342, 0.994], ["Ga", 0.5032, 0.9988, 0.0074], ["Ga", 0.6736, 0.337, 0.0015], ["Ga", 0.833, 0.6634, 0.9988], ["Ga", 0.841, 0.1688, 0.9952], ["N", 0.1705, 0.6666, 0.0155], ["N", 0.3365, 0.0026, 0.014], ["N", 0.1686, 0.1637, 0.0144], ["N", 0.3347, 0.5003, 0.0147], ["N", 0.5025, 0.8307, 0.0123], ["N", 0.5032, 0.3335, 0.0146], ["N", 0.6686, 0.6704, 0.0127], ["N", 0.8365, 0.9984, 0.0105], ["N", 0.6714, 0.1651, 0.0133], ["N", 0.8348, 0.5035, 0.0156], ["N", 0.9984, 0.8305, 0.0145], ["N", 0.0021, 0.3371, 0.0123], ["Ga", 0.1666, 0.6634, 0.057], ["Ga", 0.3349, 0.0029, 0.0574], ["Ga", 0.1661, 0.1657, 0.0554], ["Ga", 0.3317, 0.4993, 0.0565], ["Ga", 0.501, 0.8305, 0.0554], ["Ga", 0.5005, 0.3322, 0.0565], ["Ga", 0.669, 0.6696, 0.0554], ["Ga", 0.8338, 0.0002, 0.0533], ["Ga", 0.6705, 0.1686, 0.0558], ["Ga", 0.8343, 0.5014, 0.0561], ["Ga", 0.9964, 0.8334, 0.0564], ["Ga", 0.9995, 0.3331, 0.0545], ["N", 0.0, 0.5, 0.0691], ["N", 0.1667, 0.8333, 0.0691], ["N", 0.0, 0.0, 0.0691], ["N", 0.1667, 0.3333, 0.0691], ["N", 0.3333, 0.6667, 0.0691], ["N", 0.3333, 0.1667, 0.0691], ["N", 0.5, 0.5, 0.0691], ["N", 0.6667, 0.8333, 0.0691], ["N", 0.5, 0.0, 0.0691], ["N", 0.6667, 0.3333, 0.0691], ["N", 0.8333, 0.6667, 0.0691], ["N", 0.8333, 0.1667, 0.0691], ["Ga", 0.0, 0.5, 0.1109], ["Ga", 0.1667, 0.8333, 0.1109], ["Ga", 0.0, 0.0, 0.1109], ["Ga", 0.1667, 0.3333, 0.1109], ["Ga", 0.3333, 0.6667, 0.1109], ["Ga", 0.3333, 0.1667, 0.1109], ["Ga", 0.5, 0.5, 0.1109], ["Ga", 0.6667, 0.8333, 0.1109], ["Ga", 0.5, 0.0, 0.1109], ["Ga", 0.6667, 0.3333, 0.1109], ["Ga", 0.8333, 0.6667, 0.1109], ["Ga", 0.8333, 0.1667, 0.1109], ["N", 0.1667, 0.6667, 0.1246], ["N", 0.3333, 1.0, 0.1246], ["N", 0.1667, 0.1667, 0.1246], ["N", 0.3333, 0.5, 0.1246], ["N", 0.5, 0.8333, 0.1246], ["N", 0.5, 0.3333, 0.1246], ["N", 0.6667, 0.6667, 0.1246], ["N", 0.8333, 1.0, 0.1246], ["N", 0.6667, 0.1667, 0.1246], ["N", 0.8333, 0.5, 0.1246], ["N", 0.0, 0.8333, 0.1246], ["N", 1.0, 0.3333, 0.1246], ["Ga", 0.1667, 0.6667, 0.1664], ["Ga", 0.3333, 1.0, 0.1664], ["Ga", 0.1667, 0.1667, 0.1664], ["Ga", 0.3333, 0.5, 0.1664], ["Ga", 0.5, 0.8333, 0.1664], ["Ga", 0.5, 0.3333, 0.1664], ["Ga", 0.6667, 0.6667, 0.1664], ["Ga", 0.8333, 1.0, 0.1664], ["Ga", 0.6667, 0.1667, 0.1664], ["Ga", 0.8333, 0.5, 0.1664], ["Ga", 0.0, 0.8333, 0.1664], ["Ga", 1.0, 0.3333, 0.1664], ["N", 0.0, 0.5, 0.1801], ["N", 0.1667, 0.8333, 0.1801], ["N", 0.0, 0.0, 0.1801], ["N", 0.1667, 0.3333, 0.1801], ["N", 0.3333, 0.6667, 0.1801], ["N", 0.3333, 0.1667, 0.1801], ["N", 0.5, 0.5, 0.1801], ["N", 0.6667, 0.8333, 0.1801], ["N", 0.5, 0.0, 0.1801], ["N", 0.6667, 0.3333, 0.1801], ["N", 0.8333, 0.6667, 0.1801], ["N", 0.8333, 0.1667, 0.1801], ["Ga", 0.0, 0.5, 0.2218], ["Ga", 0.1667, 0.8333, 0.2218], ["Ga", 0.0, 0.0, 0.2218], ["Ga", 0.1667, 0.3333, 0.2218], ["Ga", 0.3333, 0.6667, 0.2218], ["Ga", 0.3333, 0.1667, 0.2218], ["Ga", 0.5, 0.5, 0.2218], ["Ga", 0.6667, 0.8333, 0.2218], ["Ga", 0.5, 0.0, 0.2218], ["Ga", 0.6667, 0.3333, 0.2218], ["Ga", 0.8333, 0.6667, 0.2218], ["Ga", 0.8333, 0.1667, 0.2218], ["N", 0.1667, 0.6667, 0.2355], ["N", 0.3333, 1.0, 0.2355], ["N", 0.1667, 0.1667, 0.2355], ["N", 0.3333, 0.5, 0.2355], ["N", 0.5, 0.8333, 0.2355], ["N", 0.5, 0.3333, 0.2355], ["N", 0.6667, 0.6667, 0.2355], ["N", 0.8333, 1.0, 0.2355], ["N", 0.6667, 0.1667, 0.2355], ["N", 0.8333, 0.5, 0.2355], ["N", 0.0, 0.8333, 0.2355], ["N", 1.0, 0.3333, 0.2355], ["H", 0.3333, 1.0, 0.2573], ["H", 0.1667, 0.1667, 0.2573], ["H", 0.3333, 0.5, 0.2573], ["H", 0.5, 0.8333, 0.2573], ["H", 0.6667, 0.6667, 0.2573], ["H", 0.6667, 0.1667, 0.2573], ["H", 0.8333, 0.5, 0.2573], ["H", 0.0, 0.8333, 0.2573], ["H", 1.0, 0.3333, 0.2573], ["O", 0.892, 0.3896, 0.9088], ["O", 0.7438, 0.0715, 0.6949], ["La", 0.8903, 0.942, 0.6772], ["O", 0.4883, 0.5768, 0.8289], ["La", 0.075, 0.8305, 0.741], ["O", 0.8616, 0.0939, 0.7862], ["O", 0.8372, 0.6694, 0.9602], ["O", 0.5169, 0.1355, 0.6999], ["O", 0.8095, 0.1782, 0.6359], ["O", 0.6019, 0.4293, 0.852], ["Mg", 0.0599, 0.9321, 0.8138], ["La", 0.1667, 0.5229, 0.7368], ["O", 0.1747, 0.4818, 0.6906], ["O", 0.2728, 0.691, 0.8205], ["La", 0.5478, 0.2098, 0.9321], ["Mg", 0.0349, 0.2414, 0.856], ["O", 0.1404, 0.9656, 0.9048], ["Mg", 0.1579, 0.1647, 0.7224], ["O", 0.1601, 0.3515, 0.6365], ["La", 0.3278, 0.9301, 0.8099], ["O", 0.5095, 0.3771, 0.7834], ["O", 0.6279, 0.9417, 0.8176], ["La", 0.5012, 0.5331, 0.7379], ["O", 0.8212, 0.1529, 0.8517], ["O", 0.0754, 0.164, 0.6865], ["O", 0.0221, 0.0191, 0.6376], ["La", 0.9483, 0.633, 0.6719], ["O", 0.261, 0.0641, 0.7212], ["O", 0.2098, 0.6195, 0.9041], ["La", 0.8293, 0.1079, 0.91], ["O", 0.1004, 0.7904, 0.7898], ["La", 0.4485, 0.1892, 0.7501], ["La", 0.7983, 0.8778, 0.7601], ["O", 0.9474, 0.6714, 0.908], ["La", 0.6946, 0.5752, 0.8097], ["O", 0.053, 0.9832, 0.9608], ["O", 0.318, 0.8035, 0.6951], ["Mg", 0.0276, 0.5718, 0.889], ["La", 0.199, 0.1742, 0.9281], ["O", 0.3341, 0.1689, 0.6409], ["La", 0.1032, 0.2305, 0.7862], ["O", 0.4224, 0.6613, 0.6317], ["La", 0.9703, 0.3031, 0.6696], ["Mg", 0.8195, 0.4949, 0.7329], ["O", 0.6632, 0.4476, 0.9132], ["La", 0.2457, 0.6437, 0.6565], ["O", 0.4417, 0.8386, 0.8724], ["O", 0.2515, 0.342, 0.7442], ["O", 0.0036, 0.5007, 0.6394], ["La", 0.3133, 0.5797, 0.8619], ["O", 0.2563, 0.0977, 0.7953], ["O", 0.7933, 0.411, 0.8147], ["O", 0.8276, 0.6742, 0.7446], ["Mg", 0.7111, 0.2175, 0.7116], ["La", 0.7357, 0.7069, 0.9196], ["La", 0.1017, 0.8102, 0.9414], ["O", 0.3591, 0.9322, 0.9301], ["O", 0.206, 0.3499, 0.8322], ["La", 0.2845, 0.9827, 0.6746], ["O", 0.6483, 0.8183, 0.9552], ["O", 0.0296, 0.8507, 0.6907], ["O", 0.4836, 0.5881, 0.8997], ["Mg", 0.8333, 0.4968, 0.9374], ["O", 0.5574, 0.4532, 0.6962], ["O", 0.1911, 0.324, 0.9627], ["La", 0.0978, 0.4356, 0.9372], ["O", 0.7129, 0.2995, 0.7485], ["Mg", 0.1784, 0.1989, 0.6503], ["O", 0.0274, 0.4803, 0.8543], ["La", 0.5821, 0.6425, 0.6622], ["O", 0.3682, 0.1824, 0.9614], ["O", 0.5141, 0.118, 0.8361], ["O", 0.8523, 0.8342, 0.8063], ["Mg", 0.6043, 0.0091, 0.8553], ["La", 0.3891, 0.2923, 0.8277], ["Mg", 0.8278, 0.9938, 0.8255], ["O", 0.6968, 0.8742, 0.6411], ["O", 0.3051, 0.6423, 0.9614], ["La", 0.7485, 0.3364, 0.8655], ["O", 0.805, 0.6718, 0.6426], ["La", 0.4748, 0.7302, 0.7992], ["O", 0.8573, 0.1787, 0.9568], ["Mg", 0.0188, 0.9441, 0.8726], ["O", 0.6123, 0.6673, 0.7747], ["O", 0.3933, 0.6836, 0.7491], ["Mg", 0.6584, 0.0218, 0.6549], ["La", 0.5085, 0.8894, 0.7216], ["O", 0.6232, 0.7614, 0.709], ["O", 0.7042, 0.3462, 0.9642], ["O", 0.0081, 0.5549, 0.9627], ["La", 0.7185, 0.1877, 0.7942], ["O", 0.6238, 0.1165, 0.8937], ["O", 0.0212, 0.0626, 0.8395], ["La", 0.037, 0.5576, 0.8093], ["O", 0.1609, 0.9082, 0.8469], ["O", 0.0665, 0.2501, 0.8986], ["La", 0.3417, 0.9908, 0.8819], ["O", 0.3893, 0.23, 0.8942], ["Mg", 0.5172, 0.4329, 0.8891], ["La", 0.4414, 0.7741, 0.9242], ["O", 0.0184, 0.0205, 0.7476], ["O", 0.5213, 0.4526, 0.6353], ["O", 0.4846, 0.0086, 0.7666], ["O", 0.8008, 0.393, 0.6898], ["O", 0.8435, 0.9103, 0.8935], ["O", 0.0421, 0.3992, 0.7776], ["La", 0.5759, 0.313, 0.664], ["O", 0.4903, 0.0109, 0.6403], ["O", 0.1581, 0.7984, 0.6406], ["O", 0.0197, 0.6061, 0.7237]]}, "structure_after_r2scan": {"lattice_angstrom": [[9.567, 5.524, 0.0], [-9.567, 5.524, 0.0], [0.0, 0.0, 46.828]], "sites_fractional": [["Ga", 0.008, 0.5018, 0.6], ["Ga", 0.1679, 0.8287, 0.6013], ["Ga", 0.0029, 0.002, 0.6001], ["Ga", 0.1676, 0.3404, 0.5978], ["Ga", 0.3527, 0.6689, 0.5962], ["Ga", 0.3334, 0.1654, 0.5999], ["Ga", 0.4979, 0.4941, 0.5992], ["Ga", 0.673, 0.845, 0.6007], ["Ga", 0.4959, 0.0012, 0.6012], ["Ga", 0.6713, 0.334, 0.5899], ["Ga", 0.8302, 0.6693, 0.6017], ["Ga", 0.8352, 0.1691, 0.5978], ["N", 0.1771, 0.6668, 0.5861], ["N", 0.3298, 0.9981, 0.5862], ["N", 0.1704, 0.1708, 0.5856], ["N", 0.3379, 0.4971, 0.5834], ["N", 0.5092, 0.8447, 0.5848], ["N", 0.501, 0.3297, 0.5844], ["N", 0.6649, 0.6697, 0.587], ["N", 0.8389, 0.0039, 0.585], ["N", 0.6641, 0.1639, 0.5842], ["N", 0.8389, 0.5054, 0.5865], ["N", 0.0005, 0.8307, 0.587], ["N", 0.9994, 0.336, 0.5842], ["Ga", 0.1685, 0.6674, 0.5443], ["Ga", 0.3327, 0.9994, 0.5446], ["Ga", 0.1668, 0.167, 0.5442], ["Ga", 0.3335, 0.4991, 0.5428], ["Ga", 0.5023, 0.8359, 0.5437], ["Ga", 0.4974, 0.3325, 0.5427], ["Ga", 0.6665, 0.6679, 0.5449], ["Ga", 0.8342, 0.9998, 0.5439], ["Ga", 0.6657, 0.1633, 0.5427], ["Ga", 0.837, 0.5039, 0.5434], ["Ga", 0.0005, 0.8335, 0.5449], ["Ga", 0.0001, 0.3338, 0.5434], ["N", 0.0, 0.5, 0.53], ["N", 0.1667, 0.8333, 0.53], ["N", 0.0, 0.0, 0.53], ["N", 0.1667, 0.3333, 0.53], ["N", 0.3333, 0.6667, 0.53], ["N", 0.3333, 0.1667, 0.53], ["N", 0.5, 0.5, 0.53], ["N", 0.6667, 0.8333, 0.53], ["N", 0.5, 0.0, 0.53], ["N", 0.6667, 0.3333, 0.53], ["N", 0.8333, 0.6667, 0.53], ["N", 0.8333, 0.1667, 0.53], ["Ga", 0.0, 0.5, 0.4882], ["Ga", 0.1667, 0.8333, 0.4882], ["Ga", 0.0, 0.0, 0.4882], ["Ga", 0.1667, 0.3333, 0.4882], ["Ga", 0.3333, 0.6667, 0.4882], ["Ga", 0.3333, 0.1667, 0.4882], ["Ga", 0.5, 0.5, 0.4882], ["Ga", 0.6667, 0.8333, 0.4882], ["Ga", 0.5, 0.0, 0.4882], ["Ga", 0.6667, 0.3333, 0.4882], ["Ga", 0.8333, 0.6667, 0.4882], ["Ga", 0.8333, 0.1667, 0.4882], ["N", 0.1667, 0.6667, 0.4746], ["N", 0.3333, 1.0, 0.4746], ["N", 0.1667, 0.1667, 0.4746], ["N", 0.3333, 0.5, 0.4746], ["N", 0.5, 0.8333, 0.4746], ["N", 0.5, 0.3333, 0.4746], ["N", 0.6667, 0.6667, 0.4746], ["N", 0.8333, 1.0, 0.4746], ["N", 0.6667, 0.1667, 0.4746], ["N", 0.8333, 0.5, 0.4746], ["N", 0.0, 0.8333, 0.4746], ["N", 1.0, 0.3333, 0.4746], ["Ga", 0.1667, 0.6667, 0.4328], ["Ga", 0.3333, 1.0, 0.4328], ["Ga", 0.1667, 0.1667, 0.4328], ["Ga", 0.3333, 0.5, 0.4328], ["Ga", 0.5, 0.8333, 0.4328], ["Ga", 0.5, 0.3333, 0.4328], ["Ga", 0.6667, 0.6667, 0.4328], ["Ga", 0.8333, 1.0, 0.4328], ["Ga", 0.6667, 0.1667, 0.4328], ["Ga", 0.8333, 0.5, 0.4328], ["Ga", 0.0, 0.8333, 0.4328], ["Ga", 1.0, 0.3333, 0.4328], ["N", 0.0, 0.5, 0.4191], ["N", 0.1667, 0.8333, 0.4191], ["N", 0.0, 0.0, 0.4191], ["N", 0.1667, 0.3333, 0.4191], ["N", 0.3333, 0.6667, 0.4191], ["N", 0.3333, 0.1667, 0.4191], ["N", 0.5, 0.5, 0.4191], ["N", 0.6667, 0.8333, 0.4191], ["N", 0.5, 0.0, 0.4191], ["N", 0.6667, 0.3333, 0.4191], ["N", 0.8333, 0.6667, 0.4191], ["N", 0.8333, 0.1667, 0.4191], ["Ga", 0.0, 0.5, 0.3773], ["Ga", 0.1667, 0.8333, 0.3773], ["Ga", 0.0, 0.0, 0.3773], ["Ga", 0.1667, 0.3333, 0.3773], ["Ga", 0.3333, 0.6667, 0.3773], ["Ga", 0.3333, 0.1667, 0.3773], ["Ga", 0.5, 0.5, 0.3773], ["Ga", 0.6667, 0.8333, 0.3773], ["Ga", 0.5, 0.0, 0.3773], ["Ga", 0.6667, 0.3333, 0.3773], ["Ga", 0.8333, 0.6667, 0.3773], ["Ga", 0.8333, 0.1667, 0.3773], ["N", 0.1667, 0.6667, 0.3636], ["N", 0.3333, 1.0, 0.3636], ["N", 0.1667, 0.1667, 0.3636], ["N", 0.3333, 0.5, 0.3636], ["N", 0.5, 0.8333, 0.3636], ["N", 0.5, 0.3333, 0.3636], ["N", 0.6667, 0.6667, 0.3636], ["N", 0.8333, 1.0, 0.3636], ["N", 0.6667, 0.1667, 0.3636], ["N", 0.8333, 0.5, 0.3636], ["N", 0.0, 0.8333, 0.3636], ["N", 1.0, 0.3333, 0.3636], ["H", 0.3333, 1.0, 0.3419], ["H", 0.1667, 0.1667, 0.3419], ["H", 0.3333, 0.5, 0.3419], ["H", 0.5, 0.8333, 0.3419], ["H", 0.6667, 0.6667, 0.3419], ["H", 0.6667, 0.1667, 0.3419], ["H", 0.8333, 0.5, 0.3419], ["H", 0.0, 0.8333, 0.3419], ["H", 1.0, 0.3333, 0.3419], ["Ga", 0.9945, 0.5061, 0.9999], ["Ga", 0.1661, 0.8325, 0.0094], ["Ga", 0.0015, 0.0011, 0.9971], ["Ga", 0.166, 0.3325, 0.9989], ["Ga", 0.3273, 0.6623, 0.9983], ["Ga", 0.3302, 0.1713, 0.9984], ["Ga", 0.4988, 0.5005, 0.0066], ["Ga", 0.6653, 0.8382, 0.9946], ["Ga", 0.501, 0.0001, 0.0066], ["Ga", 0.6676, 0.3331, 0.0004], ["Ga", 0.8286, 0.6629, 0.9992], ["Ga", 0.8393, 0.1716, 0.9964], ["N", 0.1664, 0.6664, 0.0154], ["N", 0.334, 0.0037, 0.014], ["N", 0.1647, 0.1657, 0.0139], ["N", 0.3323, 0.5004, 0.0143], ["N", 0.4969, 0.8304, 0.0127], ["N", 0.4993, 0.3332, 0.0142], ["N", 0.6647, 0.6721, 0.0128], ["N", 0.8329, 0.9996, 0.0114], ["N", 0.6691, 0.165, 0.014], ["N", 0.8283, 0.5004, 0.0153], ["N", 0.9972, 0.8315, 0.014], ["N", 0.0013, 0.3399, 0.0129], ["Ga", 0.1663, 0.6637, 0.0565], ["Ga", 0.3344, 0.0027, 0.0568], ["Ga", 0.1656, 0.1664, 0.0548], ["Ga", 0.3312, 0.4991, 0.0558], ["Ga", 0.5003, 0.8307, 0.055], ["Ga", 0.5002, 0.3323, 0.0558], ["Ga", 0.668, 0.6695, 0.0551], ["Ga", 0.8332, 0.0003, 0.0534], ["Ga", 0.67, 0.1683, 0.0556], ["Ga", 0.8333, 0.5005, 0.0556], ["Ga", 0.9967, 0.8336, 0.0558], ["Ga", 0.9998, 0.3338, 0.0543], ["N", 0.0, 0.5, 0.0691], ["N", 0.1667, 0.8333, 0.0691], ["N", 0.0, 0.0, 0.0691], ["N", 0.1667, 0.3333, 0.0691], ["N", 0.3333, 0.6667, 0.0691], ["N", 0.3333, 0.1667, 0.0691], ["N", 0.5, 0.5, 0.0691], ["N", 0.6667, 0.8333, 0.0691], ["N", 0.5, 0.0, 0.0691], ["N", 0.6667, 0.3333, 0.0691], ["N", 0.8333, 0.6667, 0.0691], ["N", 0.8333, 0.1667, 0.0691], ["Ga", 0.0, 0.5, 0.1109], ["Ga", 0.1667, 0.8333, 0.1109], ["Ga", 0.0, 0.0, 0.1109], ["Ga", 0.1667, 0.3333, 0.1109], ["Ga", 0.3333, 0.6667, 0.1109], ["Ga", 0.3333, 0.1667, 0.1109], ["Ga", 0.5, 0.5, 0.1109], ["Ga", 0.6667, 0.8333, 0.1109], ["Ga", 0.5, 0.0, 0.1109], ["Ga", 0.6667, 0.3333, 0.1109], ["Ga", 0.8333, 0.6667, 0.1109], ["Ga", 0.8333, 0.1667, 0.1109], ["N", 0.1667, 0.6667, 0.1246], ["N", 0.3333, 1.0, 0.1246], ["N", 0.1667, 0.1667, 0.1246], ["N", 0.3333, 0.5, 0.1246], ["N", 0.5, 0.8333, 0.1246], ["N", 0.5, 0.3333, 0.1246], ["N", 0.6667, 0.6667, 0.1246], ["N", 0.8333, 1.0, 0.1246], ["N", 0.6667, 0.1667, 0.1246], ["N", 0.8333, 0.5, 0.1246], ["N", 0.0, 0.8333, 0.1246], ["N", 1.0, 0.3333, 0.1246], ["Ga", 0.1667, 0.6667, 0.1664], ["Ga", 0.3333, 1.0, 0.1664], ["Ga", 0.1667, 0.1667, 0.1664], ["Ga", 0.3333, 0.5, 0.1664], ["Ga", 0.5, 0.8333, 0.1664], ["Ga", 0.5, 0.3333, 0.1664], ["Ga", 0.6667, 0.6667, 0.1664], ["Ga", 0.8333, 1.0, 0.1664], ["Ga", 0.6667, 0.1667, 0.1664], ["Ga", 0.8333, 0.5, 0.1664], ["Ga", 0.0, 0.8333, 0.1664], ["Ga", 1.0, 0.3333, 0.1664], ["N", 0.0, 0.5, 0.1801], ["N", 0.1667, 0.8333, 0.1801], ["N", 0.0, 0.0, 0.1801], ["N", 0.1667, 0.3333, 0.1801], ["N", 0.3333, 0.6667, 0.1801], ["N", 0.3333, 0.1667, 0.1801], ["N", 0.5, 0.5, 0.1801], ["N", 0.6667, 0.8333, 0.1801], ["N", 0.5, 0.0, 0.1801], ["N", 0.6667, 0.3333, 0.1801], ["N", 0.8333, 0.6667, 0.1801], ["N", 0.8333, 0.1667, 0.1801], ["Ga", 0.0, 0.5, 0.2218], ["Ga", 0.1667, 0.8333, 0.2218], ["Ga", 0.0, 0.0, 0.2218], ["Ga", 0.1667, 0.3333, 0.2218], ["Ga", 0.3333, 0.6667, 0.2218], ["Ga", 0.3333, 0.1667, 0.2218], ["Ga", 0.5, 0.5, 0.2218], ["Ga", 0.6667, 0.8333, 0.2218], ["Ga", 0.5, 0.0, 0.2218], ["Ga", 0.6667, 0.3333, 0.2218], ["Ga", 0.8333, 0.6667, 0.2218], ["Ga", 0.8333, 0.1667, 0.2218], ["N", 0.1667, 0.6667, 0.2355], ["N", 0.3333, 1.0, 0.2355], ["N", 0.1667, 0.1667, 0.2355], ["N", 0.3333, 0.5, 0.2355], ["N", 0.5, 0.8333, 0.2355], ["N", 0.5, 0.3333, 0.2355], ["N", 0.6667, 0.6667, 0.2355], ["N", 0.8333, 1.0, 0.2355], ["N", 0.6667, 0.1667, 0.2355], ["N", 0.8333, 0.5, 0.2355], ["N", 0.0, 0.8333, 0.2355], ["N", 1.0, 0.3333, 0.2355], ["H", 0.3333, 1.0, 0.2573], ["H", 0.1667, 0.1667, 0.2573], ["H", 0.3333, 0.5, 0.2573], ["H", 0.5, 0.8333, 0.2573], ["H", 0.6667, 0.6667, 0.2573], ["H", 0.6667, 0.1667, 0.2573], ["H", 0.8333, 0.5, 0.2573], ["H", 0.0, 0.8333, 0.2573], ["H", 1.0, 0.3333, 0.2573], ["O", 0.869, 0.4095, 0.9088], ["O", 0.7515, 0.0798, 0.6945], ["La", 0.8981, 0.9589, 0.6815], ["O", 0.4531, 0.5485, 0.8312], ["La", 0.0586, 0.8395, 0.7379], ["O", 0.8632, 0.083, 0.787], ["O", 0.8182, 0.6612, 0.961], ["O", 0.512, 0.1284, 0.6986], ["O", 0.8121, 0.1814, 0.6355], ["O", 0.5894, 0.4116, 0.8546], ["Mg", 0.0267, 0.9048, 0.8172], ["La", 0.1249, 0.5307, 0.7415], ["O", 0.1637, 0.4903, 0.6955], ["O", 0.2562, 0.6811, 0.8181], ["La", 0.516, 0.1976, 0.9284], ["Mg", 0.0004, 0.1924, 0.8594], ["O", 0.1165, 0.9629, 0.9043], ["Mg", 0.142, 0.1696, 0.7239], ["O", 0.165, 0.3592, 0.6363], ["La", 0.3186, 0.928, 0.8029], ["O", 0.483, 0.3255, 0.7917], ["O", 0.6028, 0.9332, 0.8155], ["La", 0.446, 0.5356, 0.732], ["O", 0.7989, 0.1422, 0.8488], ["O", 0.0862, 0.1802, 0.6858], ["O", 0.0221, 0.0248, 0.6382], ["La", 0.9575, 0.6374, 0.6709], ["O", 0.2535, 0.0769, 0.7227], ["O", 0.1768, 0.6443, 0.9051], ["La", 0.7967, 0.076, 0.9158], ["O", 0.089, 0.7852, 0.785], ["La", 0.457, 0.2195, 0.7477], ["La", 0.7708, 0.8551, 0.7606], ["O", 0.9114, 0.695, 0.9043], ["La", 0.6513, 0.5352, 0.8115], ["O", 0.029, 0.9823, 0.96], ["O", 0.2812, 0.8073, 0.6987], ["Mg", 0.9976, 0.5938, 0.8879], ["La", 0.1792, 0.173, 0.9266], ["O", 0.334, 0.1723, 0.6397], ["La", 0.098, 0.2356, 0.7908], ["O", 0.4235, 0.6668, 0.6324], ["La", 0.9741, 0.3109, 0.6692], ["Mg", 0.7716, 0.5041, 0.726], ["O", 0.6243, 0.4496, 0.9184], ["La", 0.2585, 0.6535, 0.6611], ["O", 0.4195, 0.8159, 0.8719], ["O", 0.2266, 0.3411, 0.7469], ["O", 0.0213, 0.5103, 0.6392], ["La", 0.2759, 0.5598, 0.8624], ["O", 0.2045, 0.0724, 0.801], ["O", 0.7766, 0.4005, 0.8147], ["O", 0.8055, 0.6992, 0.7335], ["Mg", 0.7102, 0.2213, 0.71], ["La", 0.6943, 0.6897, 0.9229], ["La", 0.0749, 0.8083, 0.9405], ["O", 0.3368, 0.9294, 0.93], ["O", 0.1699, 0.3164, 0.8371], ["La", 0.2767, 0.9912, 0.6744], ["O", 0.6383, 0.8363, 0.956], ["O", 0.0336, 0.8588, 0.6873], ["O", 0.4324, 0.5661, 0.8998], ["Mg", 0.8001, 0.4847, 0.9397], ["O", 0.565, 0.4367, 0.7044], ["O", 0.1818, 0.3318, 0.9611], ["La", 0.0744, 0.4351, 0.9347], ["O", 0.7128, 0.3168, 0.7452], ["Mg", 0.1808, 0.2051, 0.6495], ["O", 0.0047, 0.4889, 0.856], ["La", 0.5975, 0.6583, 0.6605], ["O", 0.347, 0.174, 0.9607], ["O", 0.4446, 0.0735, 0.8403], ["O", 0.818, 0.8053, 0.8047], ["Mg", 0.5765, 0.9925, 0.8549], ["La", 0.3573, 0.2478, 0.836], ["Mg", 0.8011, 0.9766, 0.8249], ["O", 0.7015, 0.8795, 0.6402], ["O", 0.2912, 0.6398, 0.9612], ["La", 0.749, 0.3224, 0.8654], ["O", 0.8031, 0.6557, 0.6411], ["La", 0.461, 0.7103, 0.8012], ["O", 0.8639, 0.1896, 0.9587], ["Mg", 0.9606, 0.879, 0.8772], ["O", 0.5696, 0.6212, 0.7707], ["O", 0.3608, 0.6929, 0.7518], ["Mg", 0.6616, 0.026, 0.6555], ["La", 0.4807, 0.8974, 0.7231], ["O", 0.5454, 0.7386, 0.7022], ["O", 0.6773, 0.3186, 0.9631], ["O", 0.9889, 0.5514, 0.9628], ["La", 0.742, 0.2083, 0.7895], ["O", 0.611, 0.0954, 0.8951], ["O", 0.9746, 0.0121, 0.845], ["La", 0.0168, 0.5753, 0.8125], ["O", 0.094, 0.8295, 0.8485], ["O", 0.0286, 0.2361, 0.9008], ["La", 0.289, 0.9397, 0.8791], ["O", 0.3629, 0.2229, 0.8916], ["Mg", 0.4937, 0.4293, 0.889], ["La", 0.4186, 0.7736, 0.9231], ["O", 0.9689, 0.9993, 0.7349], ["O", 0.5068, 0.4545, 0.637], ["O", 0.484, 0.0322, 0.764], ["O", 0.7937, 0.3873, 0.6845], ["O", 0.7955, 0.8858, 0.896], ["O", 0.0019, 0.3883, 0.781], ["La", 0.5721, 0.3161, 0.6648], ["O", 0.4935, 0.0135, 0.6402], ["O", 0.1703, 0.8026, 0.6402], ["O", 0.9822, 0.6024, 0.7219]]}, "definitions": "The barrier for holes is the channel's valence edge less the insulator's, and that for electrons is the insulator's conduction edge less the channel's. By our own rule, the glass's valence edge passes over one filled level for every 20 anions, which in oxides usually puts it 0.2 to 0.7 eV under the highest, and with nitrogen can put it further. Its conduction edge passes over up to as many empty levels that are spread over fewer than ten atoms.", "run_times": ["r²SCAN and HSE06 on the channel's crystal (4 atoms): 11 s on 16 vCPUs (Intel Xeon).", "melt, quench and vibrations of the glass with PET-MAD, 6 runs (101 atoms): 1,826 to 1,907 s each on 4 vCPUs (AMD EPYC).", "r²SCAN relaxation of the glass in the DFT code, 6 runs (101 atoms): 114 to 884 s each on 16 vCPUs (AMD EPYC, Intel Xeon).", "levels of the glass in the DFT code, once with HSE06 and twice with dielectric-dependent PBE0, 6 runs (101 atoms): 288 to 979 s each on 16 vCPUs (AMD EPYC, Intel Xeon).", "melt and quench of the insulator on the channel with PET-MAD, 10 runs (278 atoms): 1,126 to 1,823 s each on 16 vCPUs (AMD EPYC, Intel Xeon).", "r²SCAN relaxation of the stack in the DFT code, 10 runs (368 atoms): 486 to 1,541 s each on 16 vCPUs (Intel Xeon)."]}